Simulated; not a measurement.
{"formula": "Cr2(SO4)3", "space_group": "P2_1/c", "property": "orbital make-up of the electronic states", "method": {"name": "r²SCAN+U (U = 1 eV on Cr), with Löwdin's projections of the states", "program": "our DFT code", "known_error": "In our tests on eleven compounds of Cr to Ni, VASP's U, which acts on other orbitals than our DFT code's, gave the d states 1 to 9 points more of the valence edge, in one made the lowest empty state another band's, and moved the d states' centre up by up to 0.4 eV and the anion's p down by up to 0.6 in the five where those were compared, while another choice of orbitals often changes a share by 10 to 60% of itself."}, "notes": ["Our DFT code projects the states on free atoms' orbitals, made orthogonal by Löwdin's method, and our own script averages over energy, so counts and shares are approximate.", "A shell's centre is the mean energy of the middle 80% of its filled states, over all its element's atoms, and its marks are the means around their 10% and 90% points. Its count includes its share of the bonds, so a formally empty shell has one too.", "What a shell has below the lowest energy that is counted, as in the 2s bands of N, O and F, is left out, so its count can be short.", "Energies are from the valence-band top, and states are counted down to −12 eV. A shell may have gaps between its marks, so its centre is a mean and needn't be a level. Weight in a distant band can pull a mark far out, and the centre too.", "The U lowers the filled states of the shell that it acts on and raises the empty ones, so these figures depend on its size.", "The shares of the highest filled and the lowest empty state are means over any states that are degenerate with them. Those within 0.3 eV can differ, since a flatter band nearby can outweigh that state.", "The rest of the states lies in shells that aren't named, such as most elements' outer s, or in no orbital, as between the atoms. Most metals' empty p shells aren't projected on, so their neighbours' counts and shares take in part of that weight.", "The remaining notes are on the crystal's structure and ground state.", "In our tests on oxides, the gap in r²SCAN with a U missed measured ones by 0.5 eV on average, and was about as often too wide as too narrow.", "r²SCAN+U can choose the wrong magnetic order, or give one to a crystal that really has none."], "caution": "The crystal's structure or ground state is in some doubt; see the notes after the results.", "structure": {"cell": {"a": 8.205, "b": 8.499, "c": 14.015, "beta": 124.85}, "sites": [["Cr", "4e", 0.1313, 0.0335, 0.3839], ["Cr", "4e", 0.3671, 0.0354, 0.1141], ["S", "4e", 0.0366, 0.6171, 0.6457], ["S", "4e", 0.2551, 0.1196, 0.6519], ["S", "4e", 0.4548, 0.7477, 0.9929], ["O", "4e", 0.0343, 0.7249, 0.1881], ["O", "4e", 0.1133, 0.5023, 0.7405], ["O", "4e", 0.1206, 0.0792, 0.686], ["O", "4e", 0.1566, 0.0906, 0.5273], ["O", "4e", 0.1692, 0.0742, 0.9486], ["O", "4e", 0.1678, 0.6145, 0.6051], ["O", "4e", 0.2611, 0.6731, 0.9462], ["O", "4e", 0.2986, 0.2109, 0.1764], ["O", "4e", 0.3865, 0.1318, 0.4409], ["O", "4e", 0.437, 0.023, 0.7185], ["O", "4e", 0.4546, 0.6875, 0.3947], ["O", "4e", 0.4863, 0.628, 0.5747]], "relaxed_in": "r²SCAN+U (U = 1 eV on Cr)", "starting_structure": "a calculated one from the Alexandria database"}, "values": {"filled_shells": {"Cr 3d": {"electrons_per_atom": 4.0, "centre_eV": -2.25, "lower_mark_eV": -6.6, "upper_mark_eV": -0.1}, "S 3p": {"electrons_per_atom": 1.2, "centre_eV": -6.79, "lower_mark_eV": -7.8, "upper_mark_eV": -3.2}, "O 2p": {"electrons_per_atom": 4.9, "centre_eV": -3.5, "lower_mark_eV": -7.8, "upper_mark_eV": -0.8}}, "shares_within_0.3_eV_of_the_valence_band_top_percent": {"O 2p": 55, "Cr 3d": 42, "S 3p": 1, "the rest": 3}, "shares_within_0.3_eV_of_the_conduction_band_bottom_percent": {"Cr 3d": 70, "O 2p": 15, "S 3p": 2, "the rest": 14}, "shares_of_the_highest_filled_state_percent": {"O 2p": 56, "Cr 3d": 41, "S 3p": 1, "the rest": 3}, "shares_of_the_lowest_empty_state_percent": {"Cr 3d": 70, "O 2p": 12, "S 3p": 2, "the rest": 15}}, "ground_state": {"method": "r²SCAN+U", "program": "our DFT code", "energy_above_hull_meV_per_atom": 0, "magnetic_order": "antiferromagnetic", "kind_of_order_is_decided_in_this_method": false}, "notes_on_the_results": {"notes": ["The remaining notes are on the crystal's structure and ground state.", "The magnetic order is undecided, since the lowest states are too close to rank with confidence.", "The gap depends on the order: in r²SCAN+U and on the same k-points, another state, with a net moment of 6.0 μB per formula unit, has a gap that is 0.20 eV narrower."]}, "run_times": {"this_property": ["Our DFT code, r²SCAN+U single point with density of states (68 atoms, 3×3×3 k-mesh, 245-point k-mesh for the density of states, spin-polarised): 9.4 min on 16 vCPUs (AMD EPYC)."]}}